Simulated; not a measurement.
{"formula": "Pb5ZrTi4O15", "space_group": "Cmm2", "property": "doping limits", "method": {"name": "r²SCAN supercells of the charged native defects, at one k-point, corrected for their size, and set against HSE06's band edges", "program": "VASP 6.6.1, with our DFT code for the band edges and the permittivity, and pydefect 0.10.1 for the correction", "known_error": "Where two crystals' limits differed by 0.75 eV or more, the one with the lower value had reached the higher measured carrier density in 26 of 26 p-type pairs, mostly against three oxides, and 36 of 47 n-type ones, and in wide gaps the limits can be too hopeful by 0.7 eV or more."}, "notes": ["A limit is the Fermi level at which the first of these native defects costs nothing, and says nothing of whether a dopant dissolves or is shallow.", "The remaining notes are on the crystal's structure and ground state.", "The gap in r²SCAN is typically 20 to 30% too narrow, by our tests."], "caution": "Some of these results are doubtful; see the notes after them.", "values": {"host_band_gap_eV": 3.21, "p_type_limit_above_valence_band_eV": 0.4, "n_type_limit_below_conduction_band_eV": 0.77, "growth_for_these_limits": "the best for each doping", "are_only_lower_bounds": true}, "structure": {"cell": {"a": 5.526, "b": 27.645, "c": 4.381}, "sites": [["Pb", "2a", 0, 0, 0], ["Pb", "4e", 0, 0.2004, -0.0056], ["Pb", "4e", 0, 0.3974, 0.9962], ["Zr", "2b", 0, 0.5, 0.4433], ["Ti", "4e", 0, 0.1025, 0.4478], ["Ti", "4e", 0, 0.2991, 0.4461], ["O", "2b", 0, 0.5, 0.8924], ["O", "4c", 0.25, 0.25, 0.3507], ["O", "4e", 0, 0.103, 0.8459], ["O", "4e", 0, 0.2997, 0.8443], ["O", "8f", 0.2403, 0.0529, 0.3517], ["O", "8f", 0.2484, 0.3485, 0.3477]], "relaxed_in": "r²SCAN", "starting_structure": "a calculated one from the Materials Project"}, "ground_state": {"method": "r²SCAN", "program": "our DFT code", "energy_above_hull_meV_per_atom": 10, "magnetic_order": "none"}, "notes_on_the_results": {"notes": ["The limits are from vacancies of Pb, Zr, Ti and O; interstitial Pb, Zr, Ti and O; the antisites O on Zr, O on Ti, O on Pb, Zr on O, Zr on Pb, Ti on O, Ti on Pb, Pb on O, Pb on Zr and Pb on Ti. Of the sites of O, only three were calculated. Net charges are in brackets, with any spin. With its electrons paired, each is taken at its usual charges, or, if it has none, at growing charges of both signs, up to one that is too great for it, and beyond 4 only as far as its ions' full charges lead. Unpaired electrons are tried where one of those states has a level for them. A listed state needn't be the defect's stable one anywhere in the gap, and at a high charge may include carriers that the host traps beside it. The supercell has 100 atoms, and its images lie 10.4 Å apart. There, at one mean-value k-point, away from Γ, VASP relaxed 189 defect structures with PBEsol, and then, with r²SCAN, each defect's best at each charge that it held. A relaxation stops, often at its first step in the second functional, once it is predicted to gain under 4 meV more in the first or 8 meV in the second, and that gain is counted. One that runs out of steps may have up to 50 meV left. The size correction (after Kumagai and Oba) uses a static permittivity of 19 to 84 by axis.", "Aligned by the mean electrostatic potential, HSE06's valence-band top lies 0.38 eV below r²SCAN's, and its conduction-band bottom 0.53 eV above r²SCAN's, whose gap is 2.29 eV with the supercell's settings. These values leave out spin–orbit coupling, which narrows the ground state's gap by 0.03 eV. HSE06 can make a gap this wide too narrow, and both limits too hopeful. In our tests the limits were up to 0.7 eV too hopeful in main-group oxides and nitrides, and the gaps fell shortest in salts, while those of titanates and a tantalate were about right. The chemical potentials are bounded by the crystal's competing phases, calculated in our DFT code with r²SCAN at 0 K, and by O₂ at 1000 K and 1 bar, with free energies from CODATA and the NIST-JANAF tables. Any lower form of its own formula is ignored. These energies put the crystal 10 meV per atom above its competing phases of other formulas, which is within the functional's error, so it is taken as level with them, which narrows the chemical potentials' range or fixes them.", "p-type limit: 0.40 eV, counted from the valence-band top into the gap. With the Fermi level there, Zr on Pb (2+) costs nothing. This is with chemical potentials, counted from the elements at 0 K, of −1.40 eV for Pb, −9.03 eV for Zr, −8.02 eV for Ti and −1.10 eV for O, in equilibrium with O₂ gas at 1000 K and 1 bar, solid PbO from the Materials Project, solid ZrO₂ from the Materials Project and solid PbTiO₃ from the Materials Project.", "In that growth, with the Fermi level at the valence-band top, the formation energies, in the order in which the donors would pin it, are −0.81 eV for Zr on Pb (2+), −0.40 eV for the O vacancy (2+), −1.17 eV for Ti on O (6+), 0.57 eV for Zr on O (7+, spin 1/2), 0.52 eV for Zr on O (6+), 0.23 eV for Ti on Pb (2+), 0.50 eV for interstitial Ti (4+), 0.55 eV for interstitial Pb (4+), 0.84 eV for Ti on O (5+, spin 1/2), 0.93 eV for interstitial Zr (4+), 1.01 eV for Pb on O (4+), 1.54 eV for Pb on O (5+, spin 1/2), 2.52 eV for Zr on O (5+, spin 1/2), 1.56 eV for interstitial Pb (3+, spin 1/2), 3.11 eV for Ti on O (4+), 2.56 eV for interstitial Ti (3+, spin 1/2), 3.16 eV for Pb on O (3+, spin 1/2), 2.27 eV for interstitial Pb (2+), 4.64 eV for Zr on O (4+), 5.87 eV for O on Zr (5+, spin 1/2), 5.91 eV for O on Ti (5+, spin 1/2), 5.96 eV for O on Zr (4+), 6.08 eV for O on Ti (4+), 5.17 eV for O on Pb (3+, spin 1/2), 5.62 eV for Ti on O (3+, spin 1/2), 6.00 eV for O on Ti (3+, spin 1/2), 6.24 eV for O on Zr (3+, spin 1/2), 7.23 eV for Zr on O (3+, spin 1/2), 2.41 eV for Ti on Pb (+, spin 1/2), 5.31 eV for Pb on O (2+), 5.36 eV for O on Pb (2+), 6.26 eV for O on Ti (2+), 6.44 eV for O on Zr (2+), 8.29 eV for Ti on O (2+), 9.93 eV for Zr on O (2+), 5.23 eV for O on Pb (+, spin 1/2), 6.36 eV for O on Ti (+, spin 1/2) and 6.46 eV for O on Zr (+, spin 1/2). Where a defect costs more at a greater charge, by these energies it never takes that charge with the Fermi level in the gap. Zr on Pb (2+) has 8 O at 2.20 to 2.37 Å, where Pb had 8 O at 2.48 to 2.84 Å, and lies 0.3 Å off the site.", "n-type limit: 0.77 eV, counted from the conduction-band bottom into the gap. With the Fermi level there, the Zr vacancy (4−) costs nothing. This is with chemical potentials, counted from the elements at 0 K, of 0.00 eV for Pb, −6.23 eV for Zr, −5.23 eV for Ti and −2.50 eV for O, in equilibrium with elemental Pb, solid PbO from the Materials Project, solid ZrO₂ from the Materials Project and solid PbTiO₃ from the Materials Project.", "In that growth, with the Fermi level at the conduction-band bottom, the formation energies, in the order in which the acceptors would pin it, are −3.09 eV for the Zr vacancy (4−), −2.94 eV for the Ti vacancy (4−), −1.46 eV for the Pb vacancy (2−), −1.46 eV for O on Pb (4−), −0.40 eV for Pb on Zr (2−), −0.35 eV for Pb on Ti (2−), −0.03 eV for the Zr vacancy (3−, spin 1/2), 0.08 eV for interstitial O (2−), 0.16 eV for the Ti vacancy (3−, spin 1/2), 0.75 eV for O on Zr (4−), 0.95 eV for O on Ti (4−), 0.84 eV for O on Pb (3−, spin 1/2), 2.71 eV for O on Zr (3−, spin 1/2), 2.22 eV for O on Pb (2−), 1.14 eV for Pb on Zr (−, spin 1/2), 3.69 eV for O on Ti (3−, spin 1/2), 1.26 eV for Pb on Ti (−, spin 1/2), 2.35 eV for interstitial O (−, spin 1/2), 4.84 eV for O on Zr (2−, spin 1), 5.78 eV for O on Ti (2−), 6.54 eV for Pb on O (2−), 5.18 eV for O on Pb (−, spin 1/2), 6.94 eV for Pb on O (−, spin 1/2), 7.94 eV for O on Zr (−, spin 3/2) and 8.50 eV for O on Ti (−, spin 1/2). Around the Zr vacancy (4−), its 5 nearest O (at first 1.97 to 2.09 Å away) move about 0.15 Å outwards.", "O on Pb (4+) is left out, since it doesn't hold that charge here, and takes electrons from the valence band or from distant atoms. O on Zr (6−), O on Zr (5−), O on Ti (6−), O on Ti (5−), Zr on O (2−), Zr on O (−), Ti on O (2−), Ti on O (−), Pb on O (4−) and Pb on O (3−) are left out, since each doesn't hold that charge here, and gives electrons to the conduction band or to distant atoms. Whether a defect holds a charge was tested only in PBEsol or r²SCAN, so a state that is left out might be held with the Fermi level between r²SCAN's band edge and HSE06's. Ti on Zr wasn't calculated, being neutral at the ions' usual charges. But such an added ion may take another charge, so a limit may be too hopeful. A hole or an electron in a wide orbital that is made of a band's own states is taken to move with that band's edge from r²SCAN to HSE06. The formation energies above include that change, which is 0.38 eV for Pb on O (5+, spin 1/2)."]}, "run_times": {"this_property": ["Our DFT code, r²SCAN single point (25 atoms, 30 k-points): 22 s on 4 vCPUs (AMD EPYC).", "Our DFT code, HSE06 single point with band energies (25 atoms, 30 k-points, bands at 4 k-points): 4.1 min on 16 vCPUs (AMD EPYC).", "Our DFT code, r²SCAN single point with band energies (25 atoms, 72 k-points, bands at 4 k-points): 44 s on 4 vCPUs (AMD EPYC).", "Our DFT code, r²SCAN DFPT Γ-point phonons, permittivity and Born charges with their ground state (25 atoms, 30 k-points, further k-points of its own for the field's response): 2.4 min on 16 vCPUs (AMD EPYC).", "Our DFT code, r²SCAN DFPT Γ-point phonons with their ground state (25 atoms, 100 k-points): 3.1 min on 16 vCPUs (AMD EPYC).", "pydefect, finite-size charge corrections, 256 runs: 2 to 4 s each on 4 vCPUs (AMD EPYC), summing to 12 min.", "Its runs, timed or not, include those on the perfect crystal, and any on an element, but not those behind its hull of competing phases."]}}